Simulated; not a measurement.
{"formula": "YWN3", "space_group": "R3c", "property": "relaxed structure and formation energy", "method": {"name": "r²SCAN", "program": "our DFT code", "known_error": "On compounds other than oxides and halides in our tests, it missed measured formation enthalpies by 0.06 eV per atom and volumes by 1.6% on average. Its competing phases and elements may have used any of our builds. Put on one zero, their energies agreed within 0.13 meV per atom in nine of ten, but about one magnetic run in fifty ended in another state."}, "notes": ["A learned potential took the relaxation's first steps, and DFT finished it. No distortion of lower symmetry was looked for, except any that an order of spins or orbitals brings, so the crystal may be unstable against one.", "The values with spin–orbit coupling rest on a further run, with no atom moved. All the others leave it out. In our tests on six compounds, our DFT code and VASP differed by 0.01 eV per atom on average in the coupling's effect on the formation energy.", "The hull is built from a list of measured and predicted phases of these elements, in the same method. Most of those were relaxed by a learned potential and then loosely by DFT, which in a few left the potential's cell as it was.", "In our tests the cohesive energies of 22 transition metals missed by 0.4 eV per atom on average, and a compound carries its elements' errors in proportion.", "The formation energy is relative to hcp Y (ferromagnetic in r²SCAN, unlike the real metal; the moments lower that metal by about 40 meV per Y atom), bcc W and N₂ molecules.", "The relaxed crystal is itself among the listed phases, one from the Materials Project.", "The gap in r²SCAN is typically 20 to 30% too narrow, by our tests.", "With spin–orbit coupling a gap in r²SCAN is usually too narrow, so it needn't be nearer the real one than the gap without."], "structure": {"cell": {"a": 5.544, "c": 13.78}, "sites": [["Y", "6a", 0, 0, 0], ["W", "6a", 0, 0, 0.2412], ["N", "18b", 0.0857, 0.3364, 0.3018]], "relaxed_in": "r²SCAN", "before_relaxation": {"source": "a calculated one from the Materials Project", "space_group": "R3c", "cell": {"a": 5.585, "c": 13.893}, "sites": [["Y", "6a", 0, 0, 0], ["W", "6a", 0, 0, 0.2398], ["N", "18b", 0.0847, 0.3368, 0.3011]]}}, "values": {"formation_energy_eV_per_atom": -1.177, "energy_above_hull_meV_per_atom": 46, "cohesive_energy_eV_per_atom": 6.47, "band_gap_eV": 1.89, "gap_is_direct": false, "least_direct_gap_eV": 1.97, "density_g_per_cm3": 8.55, "volume_Å3_per_atom": 12.23, "magnetic_order": "none", "formation_energy_with_spin_orbit_eV_per_atom": -1.166, "band_gap_with_spin_orbit_eV": 1.72, "least_direct_gap_with_spin_orbit_eV": 1.8, "dimensions_of_bonding": 3, "is_polar": true, "nearest_neighbours_Å": {"W–N": 1.87, "Y–N": 2.35}, "neighbours": {"Y": "12 N (6 at 2.35 to 2.49 and 6 at 3.21 to 3.26 Å) and 8 W at 3.32 to 3.57 Å", "W": "6 N (3 at 1.87 and 3 at 2.20 Å) and 8 Y at 3.32 to 3.57 Å [WN₆ octahedron, uneven bonds, angles 81 to 102°]", "N": "2 W at 1.87 and 2.20 Å and 4 Y (2 at 2.35 to 2.49 and 2 at 3.21 to 3.26 Å)"}, "shortest_distances_of_other_pairs_Å": {"Y–Y": 3.94, "W–W": 3.94}, "lowest_mixture_of_other_formulas": [{"formula": "W2N3", "space_group": "Cm", "share_of_atoms": 0.5, "formation_energy_eV_per_atom": -0.562, "structure_is_from": "the Materials Project"}, {"formula": "YN", "space_group": "Fm-3m", "share_of_atoms": 0.4, "formation_energy_eV_per_atom": -1.959, "structure_is_from": "the Materials Project"}, {"formula": "N2", "space_group": "Pa-3", "share_of_atoms": 0.1, "formation_energy_eV_per_atom": -0.016, "structure_is_from": "the Materials Project"}], "energy_above_that_mixture_meV_per_atom": -111}, "notes_on_the_results": {"notes": ["Through its 12 N, Y shares faces with 6 Y and 8 W, and corners with 12 Y. Through its 6 N, W shares faces with 8 Y, and corners with 6 W (W–N–W 150°).", "The crystal lies 46 meV per atom above another structure of this formula, one from our own calculations in space group Pnma. That structure has a formation energy of −1.223 eV per atom and 14.8 Å³ per atom, and is listed with 20 atoms in its primitive cell. On its own mesh of k-points, that structure's gap is 2.4 eV in r²SCAN.", "No moments survive from a start with parallel spins.", "The band gap is indirect, from a point near k = (0.14, 0.43, 1) to a point near k = (0.34, 0.34, 0). At their nearest, the two edges' k-points lie 0.20 Å⁻¹ apart. The least direct gap lies at a point near k = (0.37, 0.37, 0). Here k is in the reciprocal axes of the conventional cell."]}, "run_times": {"relaxation_and_ground_state": ["The learned potential PET-MAD, first guess at the structure, which DFT may not use (10 atoms): 11 s on 4 vCPUs (Intel Xeon).", "Our DFT code, r²SCAN single point, 3 runs (10 atoms): from 5 s (4×4×4 k-mesh) to 9 s (7×7×7 k-mesh) on 4 vCPUs (AMD EPYC), summing to 23 s.", "Our DFT code, r²SCAN relaxation (10 atoms, 4×4×4 k-mesh, 7 steps): 10 s on 4 vCPUs (AMD EPYC).", "Our DFT code, r²SCAN single point with band energies, 3 runs (10 atoms, 4×4×4 k-mesh): from 7 s (bands at 30 k-points) to 10 s (bands at 62 k-points) on 4 vCPUs (AMD EPYC), summing to 25 s.", "Our DFT code, r²SCAN+SOC single point with band energies (10 atoms, 4×4×4 k-mesh, bands at 14 k-points): 11 s on 4 vCPUs (AMD EPYC).", "Our DFT code, r²SCAN+SOC single point with band energies (10 atoms, 4×4×4 k-mesh, with a search for the band edges over many further k-points): 7 s on 16 vCPUs (AMD EPYC).", "Together these used 7.2 vCPU-minutes."]}}